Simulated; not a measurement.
{"material": "BiOBr on SnSe₂", "family": "stacked monolayers of unlike semiconductors", "design": {"first": "SnSe2", "second": "BiOBr"}, "what": "The band offsets of one monolayer on another. The barrier for an electron is the second sheet's conduction edge less the first's, and for a hole the first's valence edge less the second's. Where a sheet's two faces are of different elements, the one named last faces the other sheet. A polar sheet's free structure may be given either way up. No sheet's stability was tested. Structures are Cartesian, in Å.", "method": "The programs are VASP 6.6.1 (our patched build r9) and our DFT code, both without spin polarisation. Each free sheet is relaxed in r²SCAN+rVV10 in VASP, within its structure type, after a rough relaxation in PBEsol. Its band edges against the vacuum are from HSE06 in VASP, plus a shift by spin–orbit coupling. Its r²SCAN edges, which are given for comparison, are also VASP's, without the coupling. For SnSe₂, the spin–orbit shift is from r²SCAN in VASP. For BiOBr, the spin–orbit shift is the difference between HSE06's bands with and without the coupling, in our DFT code. That sheet's bands are then interpolated onto a finer k-mesh, with the help of r²SCAN's bands with the coupling, also from our DFT code. A slightly strained common cell gives the spacing, the binding and the dipole that joining makes, which is added to the offsets. The stack is relaxed in r²SCAN+rVV10 in VASP, with no dipole correction, and then in our DFT code, with a dipole correction, to forces of 0.03 eV/Å. Its binding and dipole are from single points in r²SCAN+rVV10 in our DFT code, with a dipole correction and without spin–orbit coupling. The common cell stands for a twisted or incommensurate stack, on which the spacing and binding depend. The sheets' mixing of states and screening of each other are left out, as are excitons, and an alloy is one ordered cell. The check against measurements used only VASP, with spin–orbit shifts from r²SCAN, so the steps in our DFT code are untested against measurement.", "check_against_measurements": {"summary": "No barrier for electrons was scored against a measurement in this family. Five between dichalcogenides of Mo, W or Pt were missed by 0.07 eV on average (Baranowski 2017, Li 2021, Catanzaro 2023, Zhao 2024, Zhang 2025). The one that was found for another sheet, from MoS₂ into BN, is converted from two measurements for holes that disagree (Xing 2020, Huberich 2026), and the calculation is 1.3 eV under their mean. The barrier for holes failed its check, mostly through doubtful measurements that it missed by up to 2.8 eV, as from WSe₂ into SnS₂ (Zribi 2019). It was 0.4 to 0.5 eV too small into BN from three dichalcogenides (Ulstrup 2019, Sushko 2020, Magorrian 2022), and 0.4 too large from MoSe₂ into PbI₂ (Xiao 2020). From WS₂ into GaS it is 0.97 eV, against 0.58 for stoichiometric GaS and 0.92 for a sulphur-poor film (Lu 2021). The least change below is a guess from those misses. No binding energy was checked.", "properties": {"barrier for electrons": {"bar": "unchecked", "least_change_taken_as_resolved": "0.6 eV"}}, "failed": {"barrier for holes": "an error in a change of 1.12 eV, against a bar of 0.35 and 1.07 for predicting no change, mostly through three doubtful measurements among nine"}}, "caution": "Some of these results are doubtful; see the notes after them.", "first": {"name": "SnSe2", "formula": "SnSe2", "structure_type": "octahedra, like CdI₂", "edges_against_the_facing_vacuum_eV": {"r2SCAN": {"valence": -6.34, "conduction": -5.214}, "HSE06": {"valence": -6.574, "conduction": -5.08}, "HSE06_with_spin_orbit_shift": {"valence": -6.52, "conduction": -5.068}}, "edges_in_this_cell's_zone": ["Γ", "M"], "gap_eV": 1.452, "least_direct_gap_eV": 1.83, "vacuum_rise_from_far_to_facing_side_eV": -0.0, "before_relaxing": {"symbols": ["Se", "Sn", "Se"], "cell": [[3.7037, 0.0, 0.0], [-1.85185, 3.207498, 0.0], [0.0, 0.0, 16.922763]], "positions": [[-0.0, 2.138332, 7.0], [0.0, 0.0, 8.461381], [1.85185, 1.069166, 9.922763]]}, "relaxed": {"symbols": ["Se", "Sn", "Se"], "cell": [[3.819432, 0.0, 0.0], [-1.909716, 3.307725, 0.0], [0.0, 0.0, 17.158352]], "positions": [[-0.0, 2.20515, 7.0], [-0.0, 0.0, 8.579176], [1.909716, 1.102575, 10.158352]]}}, "second": {"name": "BiOBr", "formula": "BiOBr", "structure_type": "square, like PbFCl", "edges_against_the_facing_vacuum_eV": {"r2SCAN": {"valence": -7.564, "conduction": -4.671}, "HSE06": {"valence": -7.965, "conduction": -4.554}, "HSE06_with_spin_orbit_shift": {"valence": -7.894, "conduction": -4.886}}, "edges_in_this_cell's_zone": ["0.43 Å⁻¹ from Γ", "Γ"], "gap_eV": 3.008, "least_direct_gap_eV": 3.494, "vacuum_rise_from_far_to_facing_side_eV": 0.0, "before_relaxing": {"symbols": ["Br", "Bi", "O", "O", "Bi", "Br"], "cell": [[3.876, 0.0, 0.0], [0.0, 3.876, 0.0], [0.0, 0.0, 19.5568]], "positions": [[0.0, 1.938, 7.0], [1.938, 0.0, 8.57], [0.0, 0.0, 9.7784], [1.938, 1.938, 9.7784], [0.0, 1.938, 10.9868], [1.938, 0.0, 12.5568]]}, "relaxed": {"symbols": ["Br", "Bi", "O", "O", "Bi", "Br"], "cell": [[3.898325, 0.0, 0.0], [0.0, 3.898325, 0.0], [0.0, 0.0, 19.696938]], "positions": [[0.0, 1.949162, 7.0], [1.949162, 0.0, 8.593389], [0.0, 0.0, 9.848469], [1.949162, 1.949162, 9.848469], [0.0, 1.949162, 11.103549], [1.949162, 0.0, 12.696938]]}}, "alignment": "type I, with both carriers lowest in SnSe₂", "barriers_from_first_into_second_eV": {"electron": 0.125, "hole": 1.432}, "stack": {"principal_strains": [[0.0104, -0.0089], [0.0091, -0.0101]], "spacing_A": 3.39, "rigid_binding_meV_per_A2": 12.02, "rise_of_second_sheet_by_the_dipole_eV": -0.057, "before_relaxing": {"symbols": ["Se", "Sn", "Se", "Se", "Sn", "Se", "Se", "Sn", "Se", "Se", "Sn", "Se", "Se", "Sn", "Se", "Se", "Sn", "Se", "Se", "Sn", "Se", "Se", "Sn", "Se", "Se", "Sn", "Se", "Se", "Sn", "Se", "Se", "Sn", "Se", "Se", "Sn", "Se", "Br", "Bi", "O", "O", "Bi", "Br", "Br", "Bi", "O", "O", "Bi", "Br", "Br", "Bi", "O", "O", "Bi", "Br", "Br", "Bi", "O", "O", "Bi", "Br", "Br", "Bi", "O", "O", "Bi", "Br", "Br", "Bi", "O", "O", "Bi", "Br", "Br", "Bi", "O", "O", "Bi", "Br", "Br", "Bi", "O", "O", "Bi", "Br", "Br", "Bi", "O", "O", "Bi", "Br", "Br", "Bi", "O", "O", "Bi", "Br"], "cell": [[7.71816, 0.0, 0.0], [-0.0, 19.669787, 0.0], [0.0, 0.0, 26.16729]], "positions": [[3.85908, 2.185532, 7.0], [5.78862, 3.278298, 8.579176], [3.85908, 4.371064, 10.158352], [1.92954, 18.577022, 7.0], [3.85908, -0.0, 8.579176], [1.92954, 1.092766, 10.158352], [3.85908, 8.742128, 7.0], [5.78862, 9.834894, 8.579176], [3.85908, 10.92766, 10.158352], [1.92954, 5.46383, 7.0], [3.85908, 6.556596, 8.579176], [1.92954, 7.649362, 10.158352], [-0.0, 2.185532, 7.0], [1.92954, 3.278298, 8.579176], [-0.0, 4.371064, 10.158352], [5.78862, 18.577022, 7.0], [0.0, 0.0, 8.579176], [5.78862, 1.092766, 10.158352], [3.85908, 15.298724, 7.0], [5.78862, 16.39149, 8.579176], [3.85908, 17.484256, 10.158352], [1.92954, 12.020426, 7.0], [3.85908, 13.113192, 8.579176], [1.92954, 14.205958, 10.158352], [-0.0, 8.742128, 7.0], [1.92954, 9.834894, 8.579176], [-0.0, 10.92766, 10.158352], [5.78862, 5.46383, 7.0], [-0.0, 6.556596, 8.579176], [5.78862, 7.649362, 10.158352], [-0.0, 15.298724, 7.0], [1.92954, 16.39149, 8.579176], [-0.0, 17.484256, 10.158352], [5.78862, 12.020426, 7.0], [-0.0, 13.113192, 8.579176], [5.78862, 14.205958, 10.158352], [2.239539, 15.90583, 19.16729], [0.31, 13.938852, 17.573901], [0.31, 15.90583, 16.318821], [2.239539, 13.938852, 16.318821], [2.239539, 15.90583, 15.063741], [0.31, 13.938852, 13.470352], [6.098619, 15.90583, 19.16729], [4.16908, 13.938852, 17.573901], [4.16908, 15.90583, 16.318821], [6.098619, 13.938852, 16.318821], [6.098619, 15.90583, 15.063741], [4.16908, 13.938852, 13.470352], [2.239539, 11.971872, 19.16729], [0.31, 10.004894, 17.573901], [0.31, 11.971872, 16.318821], [2.239539, 10.004894, 16.318821], [2.239539, 11.971872, 15.063741], [0.31, 10.004894, 13.470352], [6.098619, 11.971872, 19.16729], [4.16908, 10.004894, 17.573901], [4.16908, 11.971872, 16.318821], [6.098619, 10.004894, 16.318821], [6.098619, 11.971872, 15.063741], [4.16908, 10.004894, 13.470352], [2.239539, 8.037915, 19.16729], [0.31, 6.070937, 17.573901], [0.31, 8.037915, 16.318821], [2.239539, 6.070937, 16.318821], [2.239539, 8.037915, 15.063741], [0.31, 6.070937, 13.470352], [6.098619, 8.037915, 19.16729], [4.16908, 6.070937, 17.573901], [4.16908, 8.037915, 16.318821], [6.098619, 6.070937, 16.318821], [6.098619, 8.037915, 15.063741], [4.16908, 6.070937, 13.470352], [2.239539, 4.103957, 19.16729], [0.31, 2.136979, 17.573901], [0.31, 4.103957, 16.318821], [2.239539, 2.136979, 16.318821], [2.239539, 4.103957, 15.063741], [0.31, 2.136979, 13.470352], [6.09862, 4.103957, 19.16729], [4.16908, 2.136979, 17.573901], [4.16908, 4.103957, 16.318821], [6.09862, 2.136979, 16.318821], [6.09862, 4.103957, 15.063741], [4.16908, 2.136979, 13.470352], [2.23954, 0.17, 19.16729], [0.31, 17.872809, 17.573901], [0.31, 0.17, 16.318821], [2.239539, 17.872809, 16.318821], [2.23954, 0.17, 15.063741], [0.31, 17.872809, 13.470352], [6.09862, 0.17, 19.16729], [4.16908, 17.872809, 17.573901], [4.16908, 0.17, 16.318821], [6.098619, 17.872809, 16.318821], [6.09862, 0.17, 15.063741], [4.16908, 17.872809, 13.470352]]}, "relaxed": {"symbols": ["Se", "Sn", "Se", "Se", "Sn", "Se", "Se", "Sn", "Se", "Se", "Sn", "Se", "Se", "Sn", "Se", "Se", "Sn", "Se", "Se", "Sn", "Se", "Se", "Sn", "Se", "Se", "Sn", "Se", "Se", "Sn", "Se", "Se", "Sn", "Se", "Se", "Sn", "Se", "Br", "Bi", "O", "O", "Bi", "Br", "Br", "Bi", "O", "O", "Bi", "Br", "Br", "Bi", "O", "O", "Bi", "Br", "Br", "Bi", "O", "O", "Bi", "Br", "Br", "Bi", "O", "O", "Bi", "Br", "Br", "Bi", "O", "O", "Bi", "Br", "Br", "Bi", "O", "O", "Bi", "Br", "Br", "Bi", "O", "O", "Bi", "Br", "Br", "Bi", "O", "O", "Bi", "Br", "Br", "Bi", "O", "O", "Bi", "Br"], "cell": [[7.71816, 0.0, 0.0], [0.0, 19.669787, 0.0], [0.0, 0.0, 26.386419]], "positions": [[3.519915, 2.387601, 7.117211], [5.442988, 3.401052, 8.754271], [3.498251, 4.439176, 10.376635], [1.581099, 18.746574, 6.950547], [3.517556, 0.12711, 8.562578], [1.602658, 1.136615, 10.199879], [3.519481, 8.844536, 7.25824], [5.443295, 9.977433, 8.79108], [3.501634, 11.151601, 10.300228], [1.58212, 5.638228, 7.273768], [3.517646, 6.68744, 8.880087], [1.601156, 7.815913, 10.434755], [-0.339164, 2.387602, 7.117211], [1.58391, 3.401052, 8.75427], [-0.360829, 4.439177, 10.376635], [5.440179, 18.746573, 6.950548], [-0.341525, 0.127112, 8.56258], [5.461737, 1.136614, 10.199879], [3.520317, 15.392623, 6.933096], [5.442901, 16.524027, 8.476712], [3.499354, 17.581569, 10.070511], [1.582181, 12.086203, 7.088079], [3.518061, 13.253226, 8.596599], [1.600926, 14.39409, 10.126085], [-0.3396, 8.844535, 7.258241], [1.584215, 9.977434, 8.791078], [-0.357445, 11.151601, 10.300228], [5.4412, 5.638229, 7.273769], [-0.341435, 6.687441, 8.880088], [5.460235, 7.815913, 10.434756], [-0.338764, 15.392623, 6.933097], [1.583821, 16.524027, 8.476712], [-0.359727, 17.581569, 10.070511], [5.44126, 12.086204, 7.08808], [-0.341018, 13.253226, 8.596597], [5.460006, 14.394091, 10.126085], [2.445634, 15.827737, 19.309157], [0.515013, 13.85847, 17.724181], [0.516131, 15.825029, 16.476128], [2.442966, 13.858255, 16.457789], [2.444686, 15.823853, 15.216099], [0.492096, 13.840781, 13.630962], [6.304711, 15.827741, 19.309158], [4.374131, 13.858465, 17.724183], [4.375188, 15.825029, 16.476129], [6.302051, 13.858254, 16.45779], [6.303762, 15.823841, 15.21612], [4.351174, 13.840782, 13.630963], [2.444874, 11.904032, 19.320859], [0.516761, 9.923185, 17.737121], [0.514725, 11.890395, 16.489425], [2.4471, 9.924952, 16.475915], [2.446484, 11.888147, 15.227115], [0.529614, 9.905391, 13.651249], [6.303952, 11.904027, 19.320861], [4.375846, 9.923189, 17.737132], [4.373784, 11.890394, 16.489425], [6.306188, 9.924951, 16.475922], [6.30555, 11.888151, 15.22712], [4.388692, 9.905391, 13.651248], [2.447278, 7.959637, 19.333401], [0.516662, 5.991178, 17.739507], [0.518287, 7.957258, 16.503224], [2.446418, 5.990278, 16.478727], [2.44435, 7.956703, 15.234509], [0.522108, 6.002453, 13.652204], [6.306358, 7.959627, 19.333401], [4.375714, 5.991172, 17.739515], [4.377372, 7.957257, 16.503224], [6.305495, 5.990278, 16.478727], [6.303423, 7.956699, 15.234509], [4.38119, 6.00245, 13.652205], [2.444733, 4.015093, 19.32628], [0.515275, 2.058709, 17.728438], [0.514678, 4.025404, 16.494448], [2.443416, 2.058693, 16.464442], [2.4464, 4.027585, 15.229706], [0.496511, 2.077134, 13.635638], [6.303808, 4.015094, 19.326277], [4.374328, 2.0587, 17.728433], [4.373778, 4.025404, 16.494447], [6.302503, 2.058693, 16.464438], [6.305463, 4.02758, 15.229709], [4.355593, 2.07714, 13.635639], [2.446063, 0.084567, 19.31345], [0.517092, 17.794439, 17.717725], [0.516665, 0.092576, 16.480614], [2.448238, 17.793294, 16.454055], [2.444793, 0.094851, 15.218182], [0.541351, 17.800244, 13.6359], [6.305147, 0.084574, 19.313451], [4.376196, 17.794444, 17.717731], [4.375747, 0.092578, 16.480605], [6.307334, 17.793297, 16.45406], [6.30383, 0.094849, 15.218178], [4.400429, 17.800243, 13.6359]]}}, "notes_on_the_results": {"warnings": ["One barrier is too near zero for this method to settle the type of alignment.", "In this cell SnSe₂ ripples by 0.4 Å from crest to trough, in r²SCAN+rVV10. The spacing is between the faces' mean heights, and the binding is against the sheets held in that shape."]}, "run_times": ["HSE06 bands of a free sheet in our DFT code, on 12×12 k-points (6 atoms): 75 s on 16 vCPUs (Intel Xeon).", "HSE06 bands of a free sheet with spin–orbit coupling in our DFT code, on 12×12 k-points (6 atoms): 944 s on 16 vCPUs (Intel Xeon).", "r²SCAN bands of a free sheet with spin–orbit coupling in our DFT code, on 24×24 k-points (6 atoms): 64 s on 16 vCPUs (Intel Xeon).", "relaxation in r²SCAN+rVV10, in our DFT code (96 atoms): 181 s on 16 vCPUs (AMD EPYC).", "single point in r²SCAN+rVV10, in our DFT code, 3 runs (36 to 96 atoms): 27 to 92 s each on 16 vCPUs (AMD EPYC, Intel Xeon)."]}